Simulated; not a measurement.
{"material": "amorphous SiO₂/largely crystalline HfO₂ with an oxide layer of 50% Ba and 50% Tl", "family": "dipole layers between amorphous silica and largely crystalline hafnia", "design": {"dopant": "Tl", "codopant": "Ba", "share": 50}, "added_cations_1e14_per_cm2": {"Ba": 3.63, "Tl": 3.63}, "method": "Learned potentials made this structure. NEP89 quenched the two films, and PET-MAD relaxed them, and then, with every mass set to 25 u, melted the middle of the stack at 5000 K, held it at 3200 K for 4.5 ps, cooled it to 1400 K in 9 ps and then to 100 K, and relaxed it. r²SCAN at 500 eV (PAW, Γ point, dipole correction) then relaxed it for up to 12 steps, towards 0.12 eV/Å. Atoms tagged 0 stayed where the potentials put them, and those tagged 2 moved as one body. The undoped stacks' and crystalline oxides' values were calculated beforehand in the DFT code, with the same PAW files. A threshold shift is the vacuum step of a blank, which is the same stack with a layer of HfO₂, less this stack's.", "check_against_measurements": "This method missed its check: for six elements, differences between mean shifts were 0.32 V off, where 0.25 was allowed and predicting no change gives 0.44. That supports a large change's direction, and not its size. The other quantities are unchecked. No measured shift was compared for Ba. No measured shift was compared for Tl.", "limits": "There is no silicon channel, gate metal or fixed charge, and the layer was put at the interface by hand. The potentials have no explicit long-range electrostatics. PET-MAD's energies favour large dipoles more than r²SCAN's do, so it probably exaggerates differences between layers. The slab's free faces can set its gap. The melt's height is fixed by an assumed volume for each oxide, which the added thickness mostly repeats.", "note": "This is one small glass. Its step scatters from glass to glass by 0.6 to 1.2 V, depending on the layer, so only the mean of many is a prediction. A state's shares are as the DFT code divides it among the atoms, and another division would give other shares.", "zero_of_the_shifts": "The blank only adds HfO₂ to HfO₂, which should shift nothing, yet its vacuum step lies 0.26 ± 0.05 V from that of the stack with no layer, for an unknown cause. So the zero of these shifts is unsure by about that much, and those from the blank were mostly more negative than the measured ones.", "threshold_shift_of_all_cells_V": {"mean": -1.198, "standard_error": 0.087, "cells": 123, "mean_from_the_stack_with_no_layer": -0.944}, "r2SCAN": {"vacuum_step_hafnia_less_silica_eV": 0.218, "slab_gap_eV": 3.645, "highest_filled_state_shares": {"Si": 0.0, "O": 0.96, "Hf": 0.04, "Ba": 0.0, "Tl": 0.0}, "lowest_empty_state_shares": {"Si": 0.04, "O": 0.38, "Hf": 0.01, "Ba": 0.05, "Tl": 0.51}, "threshold_shift_V": -2.522, "largest_force_left_eV_per_angstrom": 0.339, "dopants": {"Ba": {"effective_coordination_number": 6.34, "oxygen_bond_angstrom": 2.745, "share_of_its_oxygens_on_Si": 0.65, "share_of_its_oxygens_on_Hf": 0.5}, "Tl": {"effective_coordination_number": 2.49, "oxygen_bond_angstrom": 2.537, "share_of_its_oxygens_on_Si": 0.82, "share_of_its_oxygens_on_Hf": 0.27}}, "Si_O_Si_bridges": 39, "oxygens_on_one_Si": 18, "O_O_bonds": 0}, "structure_from_the_learned_potentials": {"cell_angstrom": [10.5, 10.5, 30.0], "elements": "Si O Si Si Si O O Si O O Si O O O O O Si O Si O O O O Si O Si Si O O O O Si O O O Si Si Si O O O Si Si Si Si O Si O O O O O O Si O O Si O O O O O O O O O Si O O Si O O Hf Hf O O O O Hf O Hf O O O O O O O Hf O O O O Hf Hf O O O Hf Hf O O Hf Hf O O O Hf O O O O O O O Hf Hf O Hf O O O O O O O O Hf O Hf O Hf Hf O O Hf O Hf O Hf O Hf Hf O Ba O Tl O O O Tl Ba O Ba Ba Tl Tl O", "tags": "00010100000110000111010101100011010000111011011010101100001101001110101121222121112211121121222212212221221122112221221111221112121121122122111111111111111111", "positions_angstrom": [[4.517, 4.554, 6.468], [3.075, 4.313, 7.161], [4.161, 9.939, 6.485], [6.822, 8.255, 12.773], [8.043, 7.101, 6.55], [3.998, 0.936, 10.564], [4.951, 3.144, 5.811], [3.866, 0.668, 8.966], [1.1, 3.578, 8.828], [8.564, 9.489, 8.916], [5.426, 1.963, 6.828], [7.436, 8.445, 11.253], [3.986, 3.02, 20.717], [9.339, 2.092, 8.556], [1.422, 2.11, 6.72], [8.844, 5.83, 5.954], [1.598, 0.598, 7.301], [3.149, 9.307, 17.35], [0.752, 3.808, 11.798], [9.686, 7.33, 10.27], [9.036, 8.365, 6.612], [3.376, 1.29, 13.152], [6.899, 2.22, 7.394], [7.841, 1.453, 17.422], [2.257, 0.732, 8.78], [6.248, 4.72, 10.953], [8.826, 8.715, 10.379], [7.51, 6.721, 8.048], [4.508, 1.939, 8.182], [8.569, 0.456, 6.659], [1.721, 6.765, 9.361], [0.771, 6.916, 10.597], [5.689, 4.797, 7.575], [1.613, 0.274, 11.403], [2.621, 10.382, 6.266], [6.006, 6.187, 8.347], [9.541, 4.578, 6.669], [8.461, 1.982, 7.175], [1.242, 8.102, 11.653], [5.194, 5.202, 12.163], [5.15, 7.825, 12.866], [9.264, 9.726, 7.449], [2.784, 1.358, 11.692], [0.656, 9.602, 12.0], [1.624, 3.633, 7.275], [7.117, 6.703, 13.443], [7.389, 4.378, 19.723], [5.227, 0.574, 6.013], [5.858, 6.007, 9.92], [0.638, 4.596, 6.41], [0.406, 3.619, 13.323], [5.017, 7.252, 7.626], [9.703, 9.773, 11.246], [5.21, 5.492, 16.252], [9.304, 4.631, 8.303], [4.519, 5.859, 5.477], [5.155, 7.275, 6.0], [0.322, 10.137, 7.494], [2.596, 2.74, 18.283], [4.185, 4.538, 17.038], [6.736, 7.377, 5.616], [4.879, 5.528, 14.617], [4.384, 8.617, 5.578], [4.37, 9.854, 8.124], [8.485, 4.1, 18.573], [10.042, 3.316, 10.782], [5.512, 6.263, 13.322], [8.979, 3.137, 6.153], [0.5, 9.767, 13.569], [10.008, 3.449, 9.188], [2.132, 2.914, 11.401], [7.739, 4.589, 11.43], [3.731, 2.985, 23.003], [1.947, 6.551, 20.377], [8.974, 1.574, 22.518], [3.733, 1.612, 24.477], [1.984, 4.103, 22.701], [7.783, 5.833, 20.215], [0.232, 2.988, 22.998], [6.786, 5.211, 16.43], [3.727, 4.216, 19.103], [0.958, 5.414, 11.415], [5.48, 1.574, 22.517], [3.729, 6.872, 24.448], [4.904, 7.045, 16.628], [0.254, 7.562, 20.844], [6.916, 0.475, 20.588], [1.986, 9.359, 22.689], [5.466, 9.386, 20.385], [7.195, 8.397, 20.905], [7.232, 4.433, 24.522], [10.431, 2.506, 20.654], [3.728, 4.43, 24.523], [0.235, 8.242, 22.969], [5.48, 5.581, 24.087], [8.98, 4.1, 22.706], [7.473, 3.039, 20.769], [3.737, 9.668, 24.507], [8.984, 0.318, 24.095], [9.953, 9.958, 17.996], [5.479, 4.1, 22.711], [0.234, 4.433, 24.516], [7.234, 8.239, 22.973], [3.912, 7.728, 18.209], [0.231, 6.872, 24.441], [5.477, 6.828, 22.495], [1.629, 4.682, 19.684], [8.837, 7.536, 20.233], [5.489, 9.357, 22.692], [1.984, 6.832, 22.491], [9.437, 6.144, 16.141], [5.661, 8.555, 18.648], [7.229, 1.614, 24.479], [0.236, 9.67, 24.507], [0.234, 1.614, 24.468], [8.875, 1.121, 20.547], [3.736, 8.24, 22.971], [7.229, 6.873, 24.45], [8.69, 4.363, 16.644], [8.217, 10.407, 16.978], [0.136, 3.746, 17.068], [9.143, 1.558, 18.509], [8.976, 6.829, 22.492], [7.238, 9.669, 24.513], [3.836, 6.128, 19.557], [3.723, 8.382, 20.718], [9.29, 7.923, 18.309], [1.983, 5.581, 24.08], [5.842, 4.08, 19.269], [7.229, 2.986, 23.004], [9.542, 9.859, 19.997], [5.669, 2.014, 20.093], [8.981, 5.58, 24.082], [3.466, 1.242, 16.067], [8.092, 2.456, 16.196], [5.487, 0.318, 24.096], [1.987, 1.576, 22.516], [0.553, 7.112, 16.873], [8.984, 9.358, 22.69], [1.987, 0.318, 24.093], [0.341, 9.02, 16.458], [0.635, 2.87, 18.794], [3.081, 0.721, 17.861], [4.413, 0.509, 19.495], [2.152, 3.827, 15.293], [1.759, 7.328, 18.545], [8.479, 4.314, 13.569], [1.936, 6.59, 15.693], [5.567, 3.438, 10.321], [6.462, 1.695, 18.188], [5.283, 1.649, 14.564], [7.421, 7.991, 16.262], [1.053, 0.772, 18.236], [2.638, 9.166, 14.729], [3.279, 4.942, 9.974], [8.976, 0.665, 13.894], [6.839, 1.594, 10.843], [7.208, 9.348, 13.839]]}, "structure_after_r2SCAN": {"cell_angstrom": [10.5, 10.5, 30.0], "elements": "Si O Si Si Si O O Si O O Si O O O O O Si O Si O O O O Si O Si Si O O O O Si O O O Si Si Si O O O Si Si Si Si O Si O O O O O O Si O O Si O O O O O O O O O Si O O Si O O Hf Hf O O O O Hf O Hf O O O O O O O Hf O O O O Hf Hf O O O Hf Hf O O Hf Hf O O O Hf O O O O O O O Hf Hf O Hf O O O O O O O O Hf O Hf O Hf Hf O O Hf O Hf O Hf O Hf Hf O Ba O Tl O O O Tl Ba O Ba Ba Tl Tl O", "tags": "00010100000110000111010101100011010000111011011010101100001101001110101121222121112211121121222212212221221122112221221111221112121121122122111111111111111111", "positions_angstrom": [[4.517, 4.554, 6.468], [3.075, 4.313, 7.161], [4.161, 9.939, 6.485], [6.744, 8.985, 12.736], [8.043, 7.101, 6.55], [4.034, 1.023, 10.534], [4.951, 3.144, 5.811], [3.866, 0.668, 8.966], [1.1, 3.578, 8.828], [8.564, 9.489, 8.916], [5.426, 1.963, 6.828], [7.429, 8.928, 11.248], [3.796, 4.628, 20.734], [9.339, 2.092, 8.556], [1.422, 2.11, 6.72], [8.844, 5.83, 5.954], [1.598, 0.598, 7.301], [3.032, 10.875, 17.338], [0.721, 3.878, 11.833], [9.558, 7.449, 10.495], [9.036, 8.365, 6.612], [3.587, 1.551, 13.09], [6.899, 2.22, 7.394], [7.67, 3.037, 17.385], [2.257, 0.732, 8.78], [6.026, 5.027, 11.249], [8.845, 8.926, 10.437], [7.51, 6.721, 8.048], [4.508, 1.939, 8.182], [8.569, 0.456, 6.659], [1.52, 6.919, 9.406], [0.659, 7.041, 10.71], [5.689, 4.797, 7.575], [1.783, 0.332, 11.53], [2.621, 10.382, 6.266], [6.006, 6.187, 8.347], [9.541, 4.578, 6.669], [8.461, 1.982, 7.175], [1.186, 8.192, 11.77], [5.068, 5.871, 12.319], [5.077, 8.61, 12.651], [9.264, 9.726, 7.449], [2.879, 1.518, 11.68], [0.691, 9.742, 12.053], [1.624, 3.633, 7.275], [6.962, 7.47, 13.482], [7.192, 6.006, 19.716], [5.227, 0.574, 6.013], [5.798, 6.052, 9.918], [0.638, 4.596, 6.41], [0.382, 3.724, 13.358], [5.017, 7.252, 7.626], [9.848, 9.981, 11.141], [4.954, 6.972, 16.293], [9.304, 4.631, 8.303], [4.519, 5.859, 5.477], [5.155, 7.275, 6.0], [0.322, 10.137, 7.494], [2.389, 4.295, 18.309], [3.962, 6.025, 17.114], [6.736, 7.377, 5.616], [4.559, 6.781, 14.676], [4.384, 8.617, 5.578], [4.37, 9.854, 8.124], [8.274, 5.696, 18.559], [10.004, 3.42, 10.786], [5.355, 7.114, 13.302], [8.979, 3.137, 6.153], [0.445, 10.009, 13.594], [10.008, 3.449, 9.188], [2.094, 3.005, 11.372], [7.511, 4.777, 11.708], [3.573, 4.646, 22.975], [1.706, 8.115, 20.364], [8.816, 3.235, 22.489], [3.575, 3.274, 24.449], [1.826, 5.764, 22.672], [7.605, 7.468, 20.177], [0.074, 4.649, 22.97], [6.541, 6.746, 16.436], [3.489, 5.797, 19.136], [0.893, 5.517, 11.478], [5.322, 3.235, 22.489], [3.571, 8.533, 24.42], [4.603, 8.532, 16.637], [0.086, 9.218, 20.829], [6.751, 2.124, 20.58], [1.828, 11.02, 22.661], [5.344, 11.03, 20.334], [7.043, 10.048, 20.877], [7.074, 6.094, 24.493], [10.259, 4.103, 20.626], [3.57, 6.091, 24.495], [0.077, 9.904, 22.941], [5.322, 7.242, 24.058], [8.822, 5.761, 22.678], [7.312, 4.678, 20.753], [3.58, 11.33, 24.479], [8.827, 1.979, 24.066], [9.776, 11.535, 17.981], [5.322, 5.762, 22.683], [0.076, 6.094, 24.488], [7.076, 9.9, 22.945], [3.746, 9.334, 18.323], [0.073, 8.534, 24.413], [5.319, 8.489, 22.467], [1.375, 6.274, 19.638], [8.674, 9.165, 20.239], [5.331, 11.018, 22.664], [1.826, 8.493, 22.462], [9.172, 7.73, 16.188], [5.535, 10.156, 18.603], [7.071, 3.276, 24.45], [0.078, 11.331, 24.479], [0.076, 3.275, 24.44], [8.704, 2.735, 20.537], [3.578, 9.901, 22.942], [7.071, 8.534, 24.421], [8.469, 5.936, 16.648], [8.028, 11.974, 16.973], [-0.088, 5.304, 17.043], [8.969, 3.149, 18.477], [8.818, 8.49, 22.463], [7.08, 11.33, 24.484], [3.602, 7.705, 19.608], [3.6, 10.049, 20.604], [9.137, 9.501, 18.303], [1.825, 7.242, 24.051], [5.64, 5.705, 19.291], [7.071, 4.647, 22.976], [9.362, 11.469, 19.971], [5.491, 3.646, 20.082], [8.823, 7.241, 24.054], [3.268, 2.9, 16.031], [7.909, 4.027, 16.133], [5.329, 1.979, 24.068], [1.83, 3.237, 22.487], [0.314, 8.663, 16.897], [8.826, 11.019, 22.662], [1.829, 1.98, 24.065], [0.164, 10.574, 16.42], [0.433, 4.434, 18.77], [2.898, 2.299, 17.811], [4.261, 2.146, 19.429], [1.934, 5.288, 15.406], [1.564, 8.947, 18.55], [8.781, 5.37, 13.504], [1.679, 7.947, 15.79], [5.185, 3.726, 10.9], [6.315, 3.319, 18.174], [5.044, 2.96, 14.468], [7.169, 9.507, 16.33], [0.869, 2.334, 18.175], [2.736, 10.164, 14.783], [3.157, 5.139, 9.944], [9.399, 1.334, 14.059], [6.722, 1.922, 11.292], [7.082, 10.195, 13.678]]}, "run_times": ["melt and quench of 2 cells with the learned potential PET-MAD, 64 runs (158 atoms): 1,939 to 5,186 s each on 4 vCPUs (AMD EPYC, Intel Xeon).", "r²SCAN relaxation, 123 runs (158 atoms): 122 to 1,612 s each on 16 vCPUs (AMD EPYC, Intel Xeon).", "HSE06 single point, 4 runs (158 atoms): 371 to 1,193 s each on 16 vCPUs (AMD EPYC, Intel Xeon)."]}